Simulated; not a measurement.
{"formula": "CePt2In", "space_group": "P6_3/mmc", "property": "relaxed structure and formation energy", "method": {"name": "r²SCAN", "program": "our DFT code", "known_error": "On alloys and other crystals with few anions or none in our tests, it missed measured formation enthalpies by 0.05 eV per atom and volumes by 1.5% on average. Its competing phases and elements may have used any of our builds. Put on one zero, their energies agreed within 0.13 meV per atom in nine of ten, but about one magnetic run in fifty ended in another state."}, "notes": ["A learned potential took the relaxation's first steps, and DFT finished it. No distortion of lower symmetry was looked for, except any that an order of spins or orbitals brings, so the crystal may be unstable against one.", "The values with spin–orbit coupling rest on a further run, with no atom moved and the spins started along c. All the others leave it out. In our tests on six compounds, our DFT code and VASP differed by 0.01 eV per atom on average in the coupling's effect on the formation energy.", "The hull is built from a list of measured and predicted phases of these elements, in the same method. Most of those were relaxed by a learned potential and then loosely by DFT, which in a few left the potential's cell as it was.", "In our tests the cohesive energies of 22 transition metals missed by 0.4 eV per atom on average, and a compound carries its elements' errors in proportion.", "The states at the Fermi level are averaged over about 0.1 eV.", "The formation energy is relative to fcc Ce, fcc Pt and tetragonal In.", "r²SCAN leaves the 4f electron of trivalent Ce at the Fermi level, which can make an insulator a metal. A partly filled 4f shell has several states in r²SCAN, and a calculation can end in one that is up to 0.1 eV per atom above the lowest.", "r²SCAN can give a metal moments that are too large, or that the real one lacks, and can choose the wrong order.", "The moment on Ce is the spin alone, without the orbital moment, which opposes the spin and is usually larger."], "caution": "Some of these results are doubtful; see the notes after them.", "structure": {"cell": {"a": 4.606, "c": 9.248}, "sites": [["Ce", "2c", "1/3", "2/3", 0.25], ["Pt", "4f", "1/3", "2/3", 0.5873], ["In", "2a", 0, 0, 0]], "relaxed_in": "r²SCAN", "before_relaxation": {"source": "a calculated one from the Alexandria database", "space_group": "P6_3/mmc", "cell": {"a": 4.639, "c": 9.11}, "sites": [["Ce", "2c", "1/3", "2/3", 0.25], ["Pt", "4f", "1/3", "2/3", 0.5895], ["In", "2a", 0, 0, 0]]}}, "values": {"formation_energy_eV_per_atom": -1.001, "energy_above_hull_meV_per_atom": 0, "cohesive_energy_eV_per_atom": 5.43, "band_gap_eV": 0.0, "states_at_fermi_level_per_eV_per_atom": 1.14, "unenhanced_sommerfeld_coefficient_mJ_per_K2_per_mol_of_atoms": 2.69, "density_g_per_cm3": 12.61, "volume_Å3_per_atom": 21.24, "magnetic_order": "ferromagnetic", "kind_of_order_is_decided_in_this_method": false, "net_moment_μB_per_formula_unit": 0.91, "formation_energy_with_spin_orbit_eV_per_atom": -0.967, "band_gap_with_spin_orbit_eV": 0.0, "states_at_fermi_level_with_spin_orbit_per_eV_per_atom": 1.23, "dimensions_of_bonding": 3, "is_polar": false, "nearest_neighbours_Å": {"Pt–In": 2.78, "Ce–Pt": 3.06}, "neighbours": {"Ce": "8 Pt (6 at 3.06 and 2 at 3.12 Å) and 6 In at 3.52 Å", "Pt": "3 In at 2.78 Å, 4 Pt (1 at 3.01 and 3 at 3.11 Å) and 4 Ce (3 at 3.06 and 1 at 3.12 Å)", "In": "6 Pt at 2.78 Å and 6 Ce at 3.52 Å"}, "lowest_mixture_of_other_formulas": [{"formula": "CePt2In2", "space_group": "P2_1/m", "share_of_atoms": 0.625, "formation_energy_eV_per_atom": -0.91, "structure_is_from": "the Materials Project"}, {"formula": "CePt2", "space_group": "I4/mmm", "share_of_atoms": 0.375, "formation_energy_eV_per_atom": -1.124, "structure_is_by_analogy": true}], "energy_above_that_mixture_meV_per_atom": -11}, "notes_on_the_results": {"notes": ["Learned potentials relaxed some other structures of this formula and put them higher, and DFT didn't calculate them. The nearest is in space group Fm-3m, and is estimated to lie about 105 meV per atom higher.", "The relaxed crystal is itself among the listed phases, one built by analogy with a form of GdPt₂In.", "The magnetic order is undecided, since the lowest states are too close to rank with confidence."]}, "run_times": {"relaxation_and_ground_state": ["The learned potential PET-MAD, first guess at the structure, which DFT may not use (8 atoms): 16 s on 4 vCPUs (AMD EPYC).", "Our DFT code, r²SCAN single point, 7 runs (8 atoms, spin-polarised): from 28 s (75 k-points) to 3.0 min (405 k-points, light settings) on 4 vCPUs (Intel Xeon), summing to 15 min.", "Our DFT code, r²SCAN single point, 2 runs (16 atoms, 250 k-points, spin-polarised, light settings): 34 s to 1.9 min each on 16 vCPUs.", "Our DFT code, r²SCAN relaxation, 2 runs (spin-polarised): 52 s (8 atoms, 256 k-points, 6 steps) and 16 min (16 atoms, 135 k-points, 7 steps) on 16 vCPUs (Intel Xeon).", "Our DFT code, r²SCAN single point (8 atoms, 405 k-points, light settings): 13 s on 4 vCPUs (Intel Xeon).", "Our DFT code, r²SCAN single point, 8 runs (spin-polarised): from 18 s (16 atoms, 243 k-points, light settings) to 82 s (16 atoms, 432 k-points) on 16 vCPUs, summing to 5.6 min.", "Our DFT code, r²SCAN relaxation, 5 runs (16 atoms, spin-polarised): from 20 s (128 k-points, 5 steps) to 3.7 min (432 k-points, 3 steps) on 16 vCPUs (Intel Xeon), summing to 8.0 min.", "Our DFT code, r²SCAN single point with band energies (8 atoms, 512 k-points, bands at 341 k-points, spin-polarised): 37 s on 16 vCPUs (Intel Xeon).", "Our DFT code, r²SCAN single point with density of states (8 atoms, 144 k-points, 1,152-point k-mesh for the density of states, spin-polarised): 34 s on 16 vCPUs (Intel Xeon).", "Our DFT code, r²SCAN+SOC single point with density of states (8 atoms, 144 k-points, 1,152-point k-mesh for the density of states): 1.9 min on 16 vCPUs (Intel Xeon).", "Together these used 11 vCPU-hours."]}}